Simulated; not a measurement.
{"formula": "AgInS2", "space_group": "R3m", "property": "Bader charges", "method": {"name": "r²SCAN, with Bader's analysis of the density", "program": "our DFT code", "known_error": "In our tests on over 100 crystals, our DFT code's and VASP's mean charges of an element differed by 0.01 e in the median, and by about 0.3 e at most, in perchlorates, where our DFT code's match a calculation with all the electrons."}, "notes": ["Sites are numbered by element in the order of the structure's list, and are given only where an element's atoms differ by 0.05 e or more.", "A Bader charge is not an oxidation state: in a salt it's usually smaller, and in an alloy it also counts how the atoms share the space.", "Our own script averages the atoms' charges, and gives any maximum of the density on a bond between two like atoms of a non-metal or metalloid to those atoms.", "The remaining notes are on the crystal's structure and ground state.", "r²SCAN puts Cu's and Ag's filled d levels too high, so such a compound's gap is typically 0.6 to 1.1 eV too narrow, and can close."], "structure": {"cell": {"a": 3.825, "c": 20.758}, "sites": [["Ag", "3a", 0, 0, 0], ["In", "3a", 0, 0, 0.1519], ["S", "3a", 0, 0, 0.4098], ["S", "3a", 0, 0, 0.8832]], "relaxed_in": "r²SCAN", "starting_structure": "a calculated one from the Materials Project"}, "values": {"mean_charges_e": {"Ag": 0.44, "In": 1.44, "S": -0.94}, "charges_of_unlike_sites_e": {"S1": -0.97, "S2": -0.91}, "mean_basin_volumes_Å3": {"Ag": 22.7, "In": 14.9, "S": 25.1}}, "ground_state": {"method": "r²SCAN", "program": "our DFT code", "energy_above_hull_meV_per_atom": 59, "magnetic_order": "none"}, "notes_on_the_results": {"notes": ["The remaining notes are on the crystal's structure and ground state.", "The crystal lies 59 meV per atom above another structure of this formula, a measured one (COD 1509402) in space group I-42d."]}, "run_times": {"this_property": ["Our DFT code, r²SCAN single point with Bader charges (4 atoms, 500 k-points): 8 s on 4 vCPUs (AMD EPYC)."]}}